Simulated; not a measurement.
{"material": "amorphous Si₆₃Al₃₂Ca₅ oxide", "family": "silicate glasses and oxynitrides", "design": {"base": "Si", "second": "Al", "second_percent": 32, "third": "Ca", "third_percent": 5, "fourth": null, "fourth_percent": 0, "nitrogen": 0}, "nominal_atomic_percent": {"Al": 11.47, "Ca": 1.79, "O": 64.16, "Si": 22.58}, "method": "One cell of this glass, which learned potentials quenched from the melt and DFT then relaxed. One cell's values scatter about the glass's. Springs kept the hot anions from pairing. So fast a quench leaves more disorder than a real glass has, and the composition may really crystallise or unmix. VASP then calculated the cells in r²SCAN+rVV10 at one k-point, without spin. A cell counts as relaxed if no force is over 0.15 eV/Å. A learned potential proposes how the ions follow a strain or a field, and directions in which it slides are pinned. That can leave one cell's modulus a fifth too high. The moduli are Voigt's averages, an upper bound. Neighbours are counted within 1.32 times the cation's usual distance to its three nearest anions, and their means are over the cations. The mean bond length averages each kind of bond's median. The formation energy is from the elements' crystals and molecules, whose runs had their own cutoff and k-meshes, with no correction. The electrons' responses are plain r²SCAN's. The spectrum is of independent electrons on a finer mesh, with the empty bands raised by HSE06's shift. Tauc's line is fitted where α is 30,000 to 200,000 per cm, and no gap is given where it ends well below the cells' lowest transitions. The index is at 633 nm, from ε∞ in a finite field, with that spectrum's dispersion.", "check_against_measurements": {"summary": "Against measurements on dense films and bulk glasses of oxides and oxynitrides, this method's mean error, and its root-mean-square error in a change, were: density 1% low and 5% (45 cases); Young's modulus 18% low and 21% (29 cases); index 1% high and 3% (34 cases); dielectric constant κ 3% low and 37% (76 cases); Tauc gap 13% low and 23% (31 cases, and 1 with no value). Over amorphous materials of all sorts, they were 1% high and 2% for 50 bond lengths, and 1% high and 13% for 53 coordination numbers. No formation energy or thermal conductivity was compared.", "properties": {"density": {"bar": "met", "least_change_taken_as_resolved": "12%"}, "Young's modulus": {"bar": "missed, with an error in a change of 21% (23% among films), against a bar of 11% and 64% for predicting no change", "least_change_taken_as_resolved": "26%"}, "refractive index": {"bar": "missed, with an error in a change of 4.1% among films, against a bar of 3.5% and 19% for predicting no change", "least_change_taken_as_resolved": "7%"}, "dielectric constant κ": {"bar": "missed, with an error in a change of 37% (45% among films), against a bar of 15% and 90% for predicting no change", "least_change_taken_as_resolved": "45%"}, "Tauc gap": {"bar": "missed, with an error in a change of 23%, against a bar of 9% and 39% for predicting no change", "least_change_taken_as_resolved": "26%"}, "mean bond length": {"bar": "missed, with an error in a change of 2.7% among films, against a bar of 2% and 22% for predicting no change", "least_change_taken_as_resolved": "4%"}, "mean coordination number": {"bar": "missed, with an error in a change of 13% (15% among films), against a bar of 10% and 69% for predicting no change", "least_change_taken_as_resolved": "17%"}}}, "atoms_in_the_cell": {"Al": 12, "Ca": 2, "O": 64, "Si": 22}, "density_g_per_cm3": 2.422, "youngs_modulus_gpa": 82.768, "mean_coordination": 4.139, "mean_bond_length_angstrom": 1.73, "formation_energy_ev_per_atom": -3.065, "bulk_modulus_gpa": 56.581, "shear_modulus_gpa": 32.944, "failures": [], "structure_from_the_learned_potential": {"cubic_cell_side_angstrom": 11.198, "positions_angstrom": {"Al": [[9.463, 10.128, 9.929], [10.15, 5.09, 7.579], [10.954, 8.152, 0.387], [2.631, 8.926, 7.194], [3.584, 3.471, 3.874], [10.52, 10.31, 4.614], [1.438, 9.842, 9.451], [5.237, 0.38, 1.221], [6.438, 0.706, 7.876], [3.075, 2.656, 10.424], [2.259, 10.242, 0.755], [5.446, 10.251, 6.116]], "Ca": [[1.598, 5.51, 6.117], [8.546, 10.611, 1.639]], "O": [[3.214, 9.322, 4.196], [6.551, 6.018, 2.107], [6.369, 9.78, 4.762], [0.553, 9.185, 4.187], [8.4, 5.24, 0.44], [8.789, 0.448, 10.537], [9.567, 9.217, 0.224], [2.093, 0.608, 1.453], [1.201, 5.151, 1.971], [5.261, 5.609, 7.231], [2.945, 10.556, 10.187], [0.37, 1.39, 7.318], [8.825, 5.183, 3.181], [5.482, 10.504, 11.029], [10.994, 10.551, 9.031], [3.781, 4.629, 2.585], [7.881, 1.477, 8.306], [1.705, 2.307, 9.423], [0.063, 6.499, 7.649], [4.205, 1.4, 11.123], [8.196, 8.5, 6.202], [5.753, 0.926, 6.193], [3.044, 8.997, 1.589], [7.316, 1.885, 4.245], [9.022, 1.605, 2.397], [0.135, 2.319, 1.898], [5.703, 5.942, 4.645], [7.983, 3.06, 10.37], [0.09, 7.05, 10.28], [0.943, 9.45, 11.141], [11.147, 5.718, 4.181], [11.009, 7.393, 1.942], [2.407, 3.19, 0.852], [4.755, 10.659, 2.57], [10.25, 2.301, 9.34], [6.682, 10.178, 7.477], [9.227, 5.019, 9.02], [7.162, 3.529, 2.094], [2.124, 5.718, 8.981], [6.752, 0.99, 1.72], [4.197, 9.429, 6.885], [5.024, 7.934, 2.93], [6.683, 7.596, 8.173], [3.64, 4.471, 5.391], [0.31, 3.919, 7.631], [10.482, 10.381, 6.35], [1.861, 8.239, 8.726], [1.961, 7.053, 3.559], [2.023, 7.828, 5.991], [6.087, 3.561, 5.885], [4.549, 6.622, 9.455], [10.209, 3.219, 4.182], [2.197, 2.547, 3.416], [4.917, 0.667, 8.712], [1.724, 10.397, 7.623], [8.697, 9.164, 8.761], [6.734, 5.269, 9.507], [3.947, 3.993, 9.791], [4.79, 2.248, 4.025], [3.065, 5.769, 0.261], [7.503, 7.671, 3.795], [10.895, 0.642, 3.904], [8.926, 9.846, 3.952], [9.442, 5.014, 5.96]], "Si": [[8.121, 4.671, 10.112], [7.763, 8.979, 4.705], [1.902, 8.411, 4.462], [0.655, 6.397, 2.841], [1.718, 2.065, 1.975], [0.939, 6.852, 8.962], [7.487, 2.072, 2.642], [5.96, 2.147, 5.092], [5.877, 6.275, 8.586], [7.79, 5.013, 1.928], [4.439, 0.079, 10.094], [0.409, 2.536, 8.473], [8.732, 1.821, 9.64], [9.806, 4.778, 4.418], [6.14, 6.892, 3.396], [5.187, 4.921, 5.788], [4.068, 9.231, 2.803], [2.68, 4.783, 1.46], [10.415, 1.965, 3.189], [7.613, 8.826, 7.683], [3.462, 5.514, 9.906], [0.204, 11.009, 7.451]]}}, "structure_relaxed_by_dft": {"cubic_cell_side_angstrom": 11.193, "positions_angstrom": {"Al": [[9.471, 10.13, 9.931], [10.138, 5.093, 7.577], [10.946, 8.146, 0.392], [2.636, 8.919, 7.191], [3.575, 3.467, 3.882], [10.51, 10.304, 4.615], [1.431, 9.844, 9.437], [5.239, 0.377, 1.21], [6.452, 0.712, 7.871], [3.079, 2.656, 10.425], [2.25, 10.237, 0.737], [5.448, 10.257, 6.119]], "Ca": [[1.622, 5.489, 6.171], [8.544, 10.591, 1.639]], "O": [[3.202, 9.318, 4.188], [6.542, 6.013, 2.106], [6.367, 9.782, 4.763], [0.542, 9.162, 4.227], [8.409, 5.244, 0.448], [8.791, 0.448, 10.539], [9.56, 9.21, 0.226], [2.073, 0.605, 1.435], [1.191, 5.141, 1.967], [5.269, 5.609, 7.238], [2.935, 10.557, 10.17], [0.379, 1.402, 7.315], [8.814, 5.175, 3.188], [5.474, 10.486, 11.018], [10.993, 10.563, 9.022], [3.772, 4.628, 2.594], [7.895, 1.484, 8.303], [1.713, 2.308, 9.422], [0.053, 6.504, 7.649], [4.206, 1.394, 11.12], [8.192, 8.494, 6.198], [5.766, 0.926, 6.191], [3.029, 8.99, 1.577], [7.316, 1.883, 4.235], [9.02, 1.597, 2.385], [0.132, 2.33, 1.884], [5.692, 5.95, 4.648], [7.983, 3.063, 10.376], [0.098, 7.04, 10.289], [0.931, 9.448, 11.124], [11.147, 5.702, 4.183], [10.998, 7.391, 1.949], [2.417, 3.187, 0.854], [4.735, 10.661, 2.556], [10.257, 2.299, 9.351], [6.685, 10.179, 7.478], [9.227, 5.019, 9.022], [7.157, 3.524, 2.085], [2.129, 5.724, 8.958], [6.753, 0.977, 1.713], [4.202, 9.427, 6.888], [5.016, 7.938, 2.928], [6.689, 7.6, 8.178], [3.64, 4.467, 5.398], [0.311, 3.93, 7.638], [10.45, 10.406, 6.347], [1.85, 8.241, 8.717], [1.962, 7.048, 3.549], [2.048, 7.801, 5.994], [6.092, 3.563, 5.881], [4.546, 6.633, 9.454], [10.205, 3.206, 4.175], [2.191, 2.541, 3.414], [4.93, 0.679, 8.707], [1.716, 10.388, 7.598], [8.712, 9.17, 8.754], [6.733, 5.275, 9.519], [3.946, 3.994, 9.781], [4.782, 2.245, 4.032], [3.051, 5.768, 0.256], [7.497, 7.67, 3.788], [10.898, 0.624, 3.876], [8.924, 9.841, 3.95], [9.435, 4.998, 5.962]], "Si": [[8.122, 4.675, 10.119], [7.758, 8.975, 4.699], [1.902, 8.392, 4.468], [0.65, 6.387, 2.843], [1.715, 2.065, 1.967], [0.936, 6.854, 8.961], [7.486, 2.066, 2.63], [5.963, 2.146, 5.089], [5.88, 6.281, 8.593], [7.786, 5.011, 1.93], [4.436, 0.072, 10.077], [0.415, 2.542, 8.478], [8.737, 1.826, 9.647], [9.802, 4.765, 4.418], [6.129, 6.89, 3.392], [5.188, 4.924, 5.792], [4.054, 9.229, 2.793], [2.674, 4.781, 1.462], [10.413, 1.957, 3.175], [7.618, 8.827, 7.683], [3.462, 5.517, 9.899], [0.2, 11.017, 7.44]]}}, "run_times": ["melt and quench on the learned potential PET-MAD-S 1.6 (with VASP's single points, to correct its pressure), 6 runs (98 to 103 atoms): 6,638 to 7,447 s each on 4 vCPUs (AMD EPYC).", "r²SCAN+rVV10 relaxation in VASP, 6 runs (98 to 103 atoms): 307 to 793 s each on 16 vCPUs (AMD EPYC, Intel Xeon).", "r²SCAN response to a field in VASP, 4 runs (98 to 103 atoms): 1,073 to 1,875 s each on 16 vCPUs (AMD EPYC).", "r²SCAN+rVV10 force constants in VASP, 4 runs (98 to 103 atoms): 464 to 799 s each on 16 vCPUs (AMD EPYC).", "r²SCAN+rVV10 elastic constants in VASP, 6 runs (98 to 103 atoms): 690 to 1,431 s each on 16 vCPUs (AMD EPYC, Intel Xeon).", "HSE06 levels in VASP, 4 runs (98 to 103 atoms): 157 to 206 s each on 16 vCPUs (AMD EPYC).", "r²SCAN optical spectrum in VASP, 4 runs (98 to 103 atoms): 373 to 742 s each on 16 vCPUs (AMD EPYC, Intel Xeon)."]}